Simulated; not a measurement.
{"formula": "Cd3O2S", "space_group": "Cc", "property": "point defect", "of": {"defect": "S on Cd's site", "site": ["Cd", "4a", 0, 0.0804, 0]}, "method": {"name": "r²SCAN supercell at one k-point, searched from several starting structures in PBEsol, relaxed in VASP, given its energies by single points in our DFT code, corrected for its size, and set against HSE06's band edges", "program": "VASP 6.6.1 for the supercells' structures, with our DFT code for their energies, our DFT code for the band edges and the permittivity, and pydefect 0.10.1 for the correction", "known_error": "This sort of defect wasn't checked systematically, but donors' levels deeper than 0.1 eV were 0.4 eV from measured ones on average, and anion vacancies' 0.6 eV; formation energies were 0.5 eV off for Schottky and Frenkel pairs, nearly all in halides, and a like calculation of neutral oxygen vacancies was 0.8 eV off. All those tests but the oxygen vacancies' had VASP's energies for the supercells, and not our DFT code's. The cells weren't relaxed again in our DFT code, which would usually change the energies only slightly."}, "notes": ["The remaining notes are on the crystal's structure and ground state.", "The gap of an oxide of Zn, Cd, In or tetravalent Sn in r²SCAN is often half the real one."], "caution": "Some of these results are doubtful; see the notes after them.", "structure": {"cell": {"a": 6.493, "b": 11.371, "c": 6.449, "beta": 108.76}, "sites": [["Cd", "4a", 0, 0.0804, 0], ["Cd", "4a", 0.0561, 0.2263, 0.5059], ["Cd", "4a", 0.0568, 0.3956, 0.0427], ["O", "4a", 0.4116, 0.2587, 0.6427], ["O", "4a", 0.4101, 0.4185, 0.1387], ["S", "4a", 0.4112, 0.0903, 0.1324]], "relaxed_in": "r²SCAN", "starting_structure": "a calculated one from the Alexandria database"}, "values": {"host_band_gap_eV": 1.14, "stable_charges": [4, 2], "further_charges_may_be_stable": true, "transition_levels": [{"charges": "+4/+2", "above_valence_band_eV": 0.87, "below_conduction_band_eV": 0.27}], "formation_energy_with_fermi_level_at_valence_band_top_eV": {"+4": -1.48, "+2": 0.27}, "formation_energy_with_fermi_level_in_mid_gap_eV": 0.81, "growth_for_these_energies": {"favours_the_defect": "most", "chemical_potentials_from_elements_at_0_K_eV": {"S": -1.0, "Cd": -0.61}, "in_equilibrium_with": ["the phases into which the crystal would decompose, in its place", "solid CdO from the Materials Project", "solid CdS from the Materials Project", "solid Cd₃O₂(SO₄) from OQMD"]}, "opposite_growth": {"chemical_potentials_from_elements_at_0_K_eV": {"S": -1.62, "Cd": 0.0}, "in_equilibrium_with": ["the phases into which the crystal would decompose, in its place", "elemental Cd", "solid CdS from the Materials Project"], "adds_to_formation_energy_eV": 1.23}}, "ground_state": {"method": "r²SCAN", "program": "our DFT code", "energy_above_hull_meV_per_atom": 88, "magnetic_order": "none"}, "notes_on_the_results": {"notes": ["Charges from +4 to +2 were calculated, in a supercell of 48 atoms whose images lie 9.9 Å apart. There, at one mean-value k-point, away from Γ, VASP relaxed eleven defect structures with PBEsol, and then, with r²SCAN, the best at each charge that the defect held. A relaxation stops, often at its first step in the second functional, once it is predicted to gain under 4 meV more in the first or 8 meV in the second, and that gain is counted. One that runs out of steps may have up to 50 meV left. The size correction (after Kumagai and Oba) uses a static permittivity of 10.9 to 11.1 by axis, from our DFT code's perturbation theory with r²SCAN. That functional gives this crystal a direct gap of only 0.42 eV, so the permittivity is a rough one, from a coarse k-mesh that avoids the points of high symmetry. Of three sites it is on the one that is lowest at a charge of +4, by 0.00 and 1.05 eV in PBEsol. Its other charges were started only there, and on another site its levels may differ.", "Aligned by the mean electrostatic potential, HSE06's valence-band top lies 0.50 eV below r²SCAN's, and its conduction-band bottom 0.24 eV above r²SCAN's, whose gap is 0.41 eV with the supercell's settings. Unless it is said below, a deep level stays put while those edges move, so its depth changes by that edge's shift.", "The formation energies and levels are from single points in our DFT code with r²SCAN, at the same k-point, on the structures that VASP relaxed: the perfect cell's and the defect's at charges of +4 and +2. The elements' energies are our DFT code's too, as the chemical potentials are. The structures, the spins, the orbitals that decide which states count and the band masses are VASP's. So are r²SCAN's own gap and band edges above.", "The level (+4/+2) takes more than one electron at once, but there the charge +3 lies 0.06 eV higher by a hydrogen-like estimate, so near that a negative U isn't shown.", "At a charge of +4, it has 3 O at 1.48 Å and 1 S at 2.08 Å, where Cd had 3 O at 2.21 Å and 1 S at 2.53 Å, and 3 O atoms have moved 0.8 to 0.9 Å towards the defect's site. At a charge of +2, it has 2 O at 1.50 to 1.55 Å and 1 S at 2.26 Å, where Cd had 3 O at 2.21 Å and 1 S at 2.53 Å (of which 1 O is now 2.83 Å away), and lies 0.3 Å off the site, and one O atom has moved 0.9 Å off its site.", "These energies put the crystal 88 meV per atom above its competing phases of other formulas, so it is taken as level with them, which narrows the chemical potentials' range or fixes them.", "No run was made at a negative charge, since the search stops where PBEsol shows no level of the defect's own for more electrons, so such a state isn't ruled out.", "No charge more negative than +2 was calculated. The defect may rearrange again to take more carriers, so which of those are stable isn't known.", "These numbers aren't settled, and are only for information. With the Fermi level at the valence-band top, the formation energy came out at 1.36 eV at a charge of +1 and 2.49 eV at 0. Counted from the valence-band top, the runs put the level (+2/+1) at 1.09 eV and the level (+1/0) at 1.13 eV.", "O₂ is taken as no richer than at 1000 K and 1 bar, and all else is at 0 K. With the Fermi level less than 0.37 eV above the valence-band top its energy is below zero, so it would form until it had pushed the Fermi level back. No growth is in equilibrium with so unstable a crystal. Its own atoms' chemical potentials are on average 0.09 eV higher than those that are used, and one element's may be many times that, which would shift the formation energies, but not the levels.", "The size correction reaches 2.9 eV, so the energy at a charge of +4 is less sure. Only the nearest neighbours are listed, so longer bonds may be left out."]}, "run_times": {"this_property": ["Our DFT code, r²SCAN single point, 4 runs: from 7 s (12 atoms, 36 k-points) to 66 s (48 atoms, 1 k-point, charged cell) on 4 vCPUs, summing to 2.8 min.", "Our DFT code, HSE06 single point (12 atoms, 80 k-points): 84 s on 16 vCPUs (Intel Xeon).", "Our DFT code, r²SCAN single point with band energies (12 atoms, 100 k-points, bands at 4 k-points): 21 s on 4 vCPUs (Intel Xeon 6975P-C).", "Our DFT code, r²SCAN DFPT permittivity and Born charges with their ground state (12 atoms, 36 k-points): 15 min on 4 vCPUs (Intel Xeon Platinum 8488C).", "Our DFT code, r²SCAN DFPT Γ-point phonons with their ground state (12 atoms, 36 k-points): 75 min on 4 vCPUs (Intel Xeon 6975P-C).", "pydefect, finite-size charge corrections, 13 runs: 2 s each on 4 vCPUs (Intel Xeon), summing to 26 s.", "Its runs, timed or not, include those on the perfect crystal, and any on an element, but not those behind its hull of competing phases."]}}